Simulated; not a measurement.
{"formula": "Yb2CdS4", "space_group": "Fd-3m", "property": "relaxed structure and ground state", "method": {"name": "vdW-DF2", "program": "VASP 6.6.1", "in_general": "The crystal is relaxed with density functional theory in VASP, a plane-wave PAW code, using vdW-DF2, a nonlocal van der Waals functional, with spin. DFT starts from a learned potential's guess (PET-MAD or PET-OMat) where that lies near the starting structure, and from the starting structure too where the guess goes far. A few collinear magnetic orders are tried wherever a moment survives, and the relaxation keeps the starting symmetry unless such an order lowers it. All this is at 0 K, for perfectly ordered crystals, without zero-point energy, spin–orbit coupling or a Hubbard U. VASP gives the energies, forces and stresses, and our own optimiser moves the atoms and the cell, with the stress corrected for the finite cutoff.", "caveats": ["The ground state's runs didn't search the filling of the open d or f shell, so a state of lower energy, perhaps with a gap, may have been missed."]}, "notes": ["Yb's 4f electrons are in the valence. Functionals often place such levels poorly, and we haven't tested vdW-DF2 on them."], "structure": {"origin_choice": 2, "cell": {"a": 11.456}, "sites": [["Yb", "16c", 0, 0, 0], ["Cd", "8b", 0.375, 0.375, 0.375], ["S", "32e", 0.2422, 0.2422, 0.2422]], "relaxed_in": "vdW-DF2", "starting_structure": "a calculated one from the Materials Project", "before_relaxation": {"space_group": "Fd-3m", "origin_choice": 2, "cell": {"a": 11.348}, "sites": [["Yb", "16c", 0, 0, 0], ["Cd", "8b", 0.375, 0.375, 0.375], ["S", "32e", 0.2451, 0.2451, 0.2451]]}}, "values": {"volume_Å3_per_atom": 26.85, "density_g_per_cm3": 5.18, "formation_energy_eV_per_atom": -1.509, "band_gap_eV": 0.0, "magnetic_order": "antiferromagnetic", "net_spin_moment_μB_per_formula_unit": 0.0, "largest_atomic_spin_moment_μB": 0.49}, "notes_on_the_results": {"notes": ["Relaxed Yb₂CdS₄: space group Fd-3m, 14 atoms in the primitive cell, 26.85 Å³ per atom, 5.18 g/cm³", "Neighbours: Yb has 6 S at 2.78 Å [YbS₆ octahedron, angles 86 to 94°]. Cd has 4 S at 2.64 Å [CdS₄ tetrahedron]. S has 1 Cd at 2.64 Å and 3 Yb at 2.78 Å.", "Formation energy: −1.509 eV per atom, from fcc Yb (space group Fm-3m), hcp Cd (space group P6_3/mmc) and orthorhombic S₈ (space group Fddd).", "Magnetism: undecided, since the lowest states are too close to rank with confidence. One has a net moment of 0.7 μB per formula unit, and the results here are for another, which is antiferromagnetic, with no net moment. Spins are opposed in 1/3 of the Yb–Yb pairs at 4.05 Å. The spins form (100) layers 2.9 Å apart, two up and two down. The moments within atomic spheres, whose radii are about 0.4 of each atom's shortest bond and so grow with it, are Yb ±0.49; S ±0.08 and ±0.04 μB.", "This is the lowest state found from 14 collinear starts. On the structure relaxed from parallel spins, rougher runs with fewer k-points give the states these energies in meV per Yb, by the share of Yb–Yb pairs that are opposed: this order (1/3 at 4.05 Å and 2/3 at 7.02 Å), −4.2; 2/3 at 4.05 Å and 1/3 at 7.02 Å, −2.8; half at 4.05 Å and half at 7.02 Å, −0.5; parallel, 0. With the full k-points, and relaxed only where that promised a gain, this state lies 6.9 meV per Yb below parallel spins. Relaxing this order promised next to no gain, so its structure is the one to which the parallel start relaxed. The list leaves out further states, from +0.7 up.", "Band gap (vdW-DF2): none, so it is a metal. The density of states at the Fermi level, averaged over about 0.1 eV, is 1.33 per eV per atom."]}, "run_times": {"this_calculation": ["VASP, vdW-DF2 single point, 16 runs (14 atoms): from 92 s (4×4×4 k-mesh, light settings) to 76 min (4×4×4 k-mesh, spin-polarised, light settings) on 16 vCPUs, summing to 5.3 h.", "VASP, vdW-DF2 single point, 3 runs (28 atoms, spin-polarised): from 22 min (32 k-points, light settings) to 27 min (64 k-points) on 32 vCPUs, summing to 72 min.", "The learned potential PET-OMat, finite-difference Hessian to precondition DFT's relaxation (14 atoms): 8 s on 4 vCPUs (AMD EPYC).", "VASP, vdW-DF2 relaxation (14 atoms, 4×4×4 k-mesh, spin-polarised, 5 steps): 15 min on 16 vCPUs (AMD EPYC).", "VASP, vdW-DF2 single point with band energies (28 atoms, 64 k-points, bands at 42 k-points, spin-polarised): 53 min on 32 vCPUs (AMD EPYC).", "Together these used 155 vCPU-hours."]}}